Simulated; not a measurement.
{"formula": "FeCoB", "space_group": "Fmmm", "property": "band gap", "method": {"name": "HSE06, without phonons or spin–orbit coupling", "program": "dft", "known_error": "In our tests HSE06 closed several narrow gaps, of up to 0.3 eV, and an optical one of 0.75 eV. A zero can also be false where the real crystal has a lower symmetry."}, "notes": ["The remaining notes are on the crystal's structure and ground state.", "r²SCAN puts the magnetic metals Cr, Fe and Co too low in energy beside many of their compounds, so one that has been made can seem unstable, most of all where that element is among its competing phases.", "r²SCAN can give a metal moments that are too large, or that the real one lacks, and can choose the wrong order."], "values": {"band_gap_eV": 0.0}, "structure": {"cell": {"a": 4.163, "b": 7.084, "c": 7.185}, "sites": [["Fe", "8h", 0, 0.1645, 0], ["Co", "8i", 0, 0, 0.3334], ["B", "8f", 0.25, 0.25, 0.25]], "relaxed_in": "r²SCAN", "starting_structure": "a calculated one from the Materials Project"}, "ground_state": {"method": "r²SCAN", "program": "dft", "energy_above_hull_meV_per_atom": 45, "band_gap_eV": 0.0, "magnetic_order": "ferromagnetic"}, "notes_on_the_results": {"notes": ["Neither spin has a gap at the Fermi level in HSE06."]}, "run_times": {"this_property": ["HSE06 single point with band energies (6 atoms, 256 k-points, bands at 7 k-points, spin-polarised): 3.5 min on 16 vCPUs (AMD EPYC).", "HSE06 single point (6 atoms, 256 k-points, spin-polarised): 3.7 min on 16 vCPUs (AMD EPYC).", "Together these used 1.9 vCPU-hours."]}}